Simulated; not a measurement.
{"fragment": "SiH3CH3", "formula": "SiCH6", "covered_by": "CH3O*, 12 in the cell, or 7.9 a nm²", "face": "TaSi₂(10-12)", "about": "Part of a network of reactions for the thermal atomic layer deposition of TaSi2 on itself. The slab was cut from the crystal at rev-vdW-DF2's lattice (a = 4.800, c = 6.586 Å), and is 7.6 Å thick, with its lowest 52% of atoms held and Si outermost. In rev-vdW-DF2 it had the lowest surface energy of 24 endings of 6 low-index faces that aren't polar, each in its smallest cell, at chemical potentials midway between those of the film's equilibria with its two neighbouring solids. In rev-vdW-DF2's tests of this slab with Cl, CO and an adatom, a finer k-mesh than the energies' moved an energy of adsorption by up to 0.009 eV (0.6%), a wider cell (where the site was the same) by 0.01 eV (0.7%), and more held layers by 0.06 eV (3.8%), where the percentages are of those energies' mean size.", "method": "Plane-wave PAW DFT in our DFT code. rev-vdW-DF2 made the structures and vibrations, from starts that learned potentials proposed, and r²SCAN+rVV10, optB88-vdW and RPBE are single points on those structures. optB88-vdW is close kin to rev-vdW-DF2, so their agreement shows little. RPBE has no dispersion, so it binds large fragments too weakly, to the slab and to each other. A star marks what is adsorbed. Energies are electronic, with no zero-point energy unless they say so. PET-MAD ran with D3 dispersion. The slab is Ta27Si60, with its lowest 45 atoms held, in a cell of 1.53 nm² by 30 Å, with a dipole correction. Its k-mesh is 2×2 shifted for structures and 3×3 shifted for energies, which are extrapolated from a Gaussian smearing of 0.2 eV. Each energy had a search for lower electronic states. rev-vdW-DF2's also tested for a magnet, and the other methods have spin only where it found one. In a bond or a structure the slab's atoms are marked (s) and the layer's (l), and z is from the slab's highest atom under the layer alone. Atoms count as bonded within 1.22 times the sum of their covalent radii plus 0.1 Å, and hollows of different stacking aren't told apart. Wavenumbers are with the slab held still, so by the reduced mass the stretch of a bond to one of its atoms is too low, by up to about half where that atom is much the lighter. The layer is held still too, so the stretch of a heavy atom's bond to one of its light atoms can be several times too low. The layer's copies are spectators, and whatever the equation names is added to them. Every structure has that same count, which stay whole on the slab but are arranged anew, and its energy is taken against the layer alone, as its own search arranged it, which needn't be the lowest way. What is added can squeeze the spectators into the rest of a small cell, which can cost more than on a wide face at this coverage. Only a metal atom that is added, bare or in a complex, may bond to spectators, and not if one of its ligands is their like. Any other bond to one counts as another species, and so as another step. Whether such a layer would form, or last at a process's temperature, isn't tested here.", "the_layer_alone_in_rev-vdW-DF2": {"copies_by_their_bonds": {"O to 1 Si and 1 Ta": 7, "O to 1 Si": 5}, "it_rebuilds_the_face": "It moves atoms of the slab by up to about 1.5 Å."}, "known_errors": ["Against 9 binding energies of H, O and small molecules on Ru, Rh and Ir, derived from measurements, the mean absolute error was 0.33 eV (29% of the mean size) in rev-vdW-DF2, 0.49 (43%) in r²SCAN+rVV10, 0.33 (29%) in optB88-vdW and 0.29 (25%) in RPBE. In rev-vdW-DF2, all of them were too strong. RPBE's error is mostly that of NH₃ and two alkanes, which it binds too weakly or not at all. In rev-vdW-DF2, 7 differences between them of over 0.2 eV (0.61 on average) were 25% off, and 100% had the right sign. So rev-vdW-DF2 missed our pass mark (0.2 eV and 25%, with differences under 50% off and 85% right in sign). Trends between faces are barely tested. No measured case had a halogen, a precursor or a large ligand, or was on Mo or a compound.", "That check is of clean faces. Among spectators only two values were checked, water's binding among O on Ru and CO's barrier to burning among O on Rh (with 0.44 of a layer, against the measured 0.5), and the mean absolute error was 0.18 eV (20% of the mean size) in rev-vdW-DF2, 0.33 (37%) in r²SCAN+rVV10, 0.18 (21%) in optB88-vdW and 0.27 (30%) in RPBE. These are too few for a pass.", "A lower arrangement may exist. A fragment that is no step's reactant has seldom had such a start.", "Of 161 random states and tops on covered faces, a search twice as long from another seed found one lower by over 0.1 eV for 29 (18%), by 1.12 eV at most, and only a higher one for 25. It found one for 1 of the 2 that had none.", "In 14 random cases with no spin in the narrower cells, VASP's r²SCAN+rVV10 gave the saddles' heights over their two ends within 0.008 eV of this program's on average (1.0% of their mean size), and 0.04 eV at worst."], "search": "The learned potential PET-MAD relaxed 112 starts, and then 176 changes to the lowest. The starts brought the free molecule down onto the layer or into a hole in it, or took its poses from the clean face, so a lower form may lie behind a barrier. Some were set aside, as it broke up (12 starts); one of the slab's atoms left its site (9 starts); two spectators came within bonding distance (4 starts); it bonded to a spectator (1 start). Another learned potential relaxed the lowest again. DFT relaxed 6 of the proposed structures.", "reaction": "SiH3CH3(g) → SiH3CH3*", "its_energy_eV": {"covered": {"rev-vdW-DF2": -0.26, "r²SCAN+rVV10": -0.26, "optB88-vdW": -0.36, "RPBE": 0.12, "range": "0.48 eV, 192% of their mean size (0.10 eV without RPBE)", "signs": "differ, but only by RPBE's"}}, "in_rev-vdW-DF2": {"bonded": "it lies clear of the slab", "bonds_to_the_slab_Å": "none, and the nearest contact is 4.57 Å", "own_bonds_Å": {"C1–H2": 1.1, "C1–H3": 1.1, "C1–H4": 1.1, "C1–Si5": 1.88, "Si5–H6": 1.5, "Si5–H7": 1.5, "Si5–H8": 1.49}, "bader_charge_e": 0.0, "bader_charges_e": {"C1": -0.72, "H2": 0.01, "H3": 0.04, "H4": 0.01, "Si5": 2.66, "H6": -0.67, "H7": -0.66, "H8": -0.67}, "work_function_eV": {"the_layer_alone": 2.91, "with_it": 3.0}, "wavenumbers_cm-1": "26 40 60 63 90 126 222 509 519 685 858 863 916 931 935 1250 1411 1414 2139 2151 2153 2948 3019 3027", "to_the_nearest_spectators_Å": ["H2–H(l) 2.61", "H7–H(l) 2.69", "H6–H(l) 2.93"], "structure_Å": "C1 0.00 0.00 4.21; H2 -1.00 0.21 4.62; H3 -0.05 0.12 3.12; H4 0.70 0.76 4.60; Si5 0.56 -1.72 4.69; H6 1.95 -2.00 4.20; H7 -0.34 -2.77 4.11; H8 0.55 -1.89 6.17; H(l) -2.66 -0.82 2.89; H(l) -0.60 -5.17 2.94; H(l) 3.41 -1.21 1.79"}, "notes": ["On the clean face it relaxed to SiHCH3* + 2 H*."], "doubts": ["Some of these results are doubtful; see the notes after them."], "notes_on_the_results": {"doubts": ["SiH3CH3*, with the layer, moves an atom of the slab by about 1.41 Å, so it doesn't simply lie on the face as that was cut.", "In rev-vdW-DF2 3 of 6 starts of SiH3CH3* didn't stay as they were. The lowest of those moved an atom of the surface by 2.2 Å, 0.08 eV below the given state, which may be short-lived.", "On PET-MAD 14 of 112 starts of SiH3CH3* broke up, so it may split where it reaches the slab, as most of those starts put it in a ready hole in the layer. Its state is only the lowest that stayed whole."]}, "run_times": ["a search for a fragment's layers with the learned potential PET-MAD (197 atoms): 11,168 s on 16 vCPUs (AMD EPYC).", "anneals by molecular dynamics, and relaxations with a learned potential, and not DFT (147 atoms): 72 s on one shared H100.", "relaxations with a learned potential, and not DFT, 2 runs (147 to 155 atoms): 2 to 4 s each on one shared H100.", "rev-vdW-DF2 relaxation of a slab in our DFT code, 11 runs (147 to 155 atoms): 308 to 1,131 s each on 16 vCPUs (AMD EPYC, Intel Xeon).", "rev-vdW-DF2 single point on a slab in our DFT code, with a search for lower electronic states, 9 runs (147 to 155 atoms): 39 to 870 s each on 16 vCPUs (AMD EPYC, Intel Xeon).", "a search for a fragment's poses with the learned potential PET-MAD (95 atoms): 370 s on 16 vCPUs (AMD EPYC).", "a search for a fragment's poses among spectators with the learned potential PET-MAD (155 atoms): 4,218 s on 16 vCPUs (AMD EPYC).", "r²SCAN+rVV10 single point on a slab in our DFT code, with a search for lower electronic states, 5 runs (147 to 155 atoms): 220 to 1,013 s each on 16 vCPUs (AMD EPYC, Intel Xeon).", "optB88-vdW single point on a slab in our DFT code, with a search for lower electronic states, 5 runs (147 to 155 atoms): 89 to 178 s each on 16 vCPUs (AMD EPYC, Intel Xeon).", "RPBE single point on a slab in our DFT code, with a search for lower electronic states, 5 runs (147 to 155 atoms): 68 to 128 s each on 16 vCPUs (AMD EPYC, Intel Xeon).", "rev-vdW-DF2 force constants of an adsorbate by finite differences in our DFT code, 2 runs (155 atoms): 511 to 2,237 s each on 16 vCPUs (AMD EPYC, Intel Xeon).", "rev-vdW-DF2 relaxation with a molecule's height held in our DFT code, with the learned potential PET-MAD choosing the steps, 2 runs (155 atoms): 196 to 371 s each on 16 vCPUs (AMD EPYC)."]}